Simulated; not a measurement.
{"formula": "RbReO2F4", "space_group": "P-42_1m", "property": "Bader charges", "method": {"name": "r²SCAN+rVV10, with Bader's analysis of the density", "program": "our DFT code", "known_error": "In our tests on over 100 crystals, our DFT code's and VASP's mean charges of an element differed by 0.01 e in the median, and by about 0.3 e at most, in perchlorates, where our DFT code's match a calculation with all the electrons."}, "notes": ["Sites are numbered by element in the order of the structure's list, and are given only where an element's atoms differ by 0.05 e or more.", "A Bader charge is not an oxidation state: in a salt it's usually smaller, and in an alloy it also counts how the atoms share the space.", "Our own script averages the atoms' charges, and gives any maximum of the density on a bond between two like atoms of a non-metal or metalloid to those atoms.", "The values leave out spin–orbit coupling.", "The remaining notes are on the crystal's structure and ground state.", "The crystal lies 14 meV per atom above another structure of this formula, one built by analogy with a form of LiReO₂F₄, in space group Cm.", "The gap of a halide in r²SCAN+rVV10 is typically 25 to 35% too narrow, by our tests.", "With spin–orbit coupling a gap in r²SCAN+rVV10 is usually too narrow, so it needn't be nearer the real one than the gap without."], "caution": "The crystal's structure or ground state is in some doubt; see the notes after the results.", "structure": {"cell": {"a": 5.705, "c": 9.448}, "sites": [["Rb", "2c", 0, 0.5, 0.1169], ["Re", "2c", 0, 0.5, 0.686], ["O", "4e", 0.1639, 0.6639, 0.5752], ["F", "4e", 0.1549, 0.6549, 0.8522], ["F", "4e", 0.2714, 0.7714, 0.281]], "relaxed_in": "r²SCAN+rVV10", "starting_structure": "a calculated one, made by putting other elements into a structure from the Materials Project or the Crystallography Open Database and relaxing it with the learned potential PET-OMat"}, "values": {"mean_charges_e": {"Rb": 0.94, "Re": 3.24, "O": -0.72, "F": -0.68}, "charges_of_unlike_sites_e": {"F1": -0.74, "F2": -0.63}, "mean_basin_volumes_Å3": {"Rb": 26.8, "Re": 8.8, "O": 18.7, "F": 16.3}}, "ground_state": {"method": "r²SCAN+rVV10", "program": "our DFT code", "energy_above_hull_meV_per_atom": 14, "magnetic_order": "none"}, "notes_on_the_results": {"notes": ["The basins leave out 10% of the cell, where the density is under 0.001 electrons per bohr³.", "The remaining notes are on the crystal's structure and ground state.", "The crystal's relaxation moved far from the starting structure."]}, "run_times": {"this_property": ["Our DFT code, r²SCAN+rVV10 single point with Bader charges (16 atoms, 128 k-points): 28 s on 4 vCPUs (AMD EPYC)."]}}